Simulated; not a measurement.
{"formula": "NaYbGeO4", "space_group": "Pnma", "property": "orbital make-up of the electronic states", "method": {"name": "r²SCAN, with Löwdin's projections of the states", "program": "our DFT code", "known_error": "In our tests on 61 crystals, our DFT code and VASP agreed within 0.05 eV on a centre and 1 point on a share nine times in ten, but another choice of orbitals often changes a share by 10 to 60% of itself, and typically moves a centre by 0.1 eV, or by 0.3 for an early metal's d and 0.7 for a metal's p."}, "notes": ["Our DFT code projects the states on free atoms' orbitals, made orthogonal by Löwdin's method, and our own script averages over energy, so counts and shares are approximate.", "A shell's centre is the mean energy of the middle 80% of its filled states, over all its element's atoms, and its marks are the means around their 10% and 90% points. Its count includes its share of the bonds, so a formally empty shell has one too.", "What a shell has below the lowest energy that is counted, as in the 2s bands of N, O and F, is left out, so its count can be short.", "Energies are from the valence-band top, and states are counted down to −12 eV, or −17 for Ge 4s. A shell may have gaps between its marks, so its centre is a mean and needn't be a level. Weight in a distant band can pull a mark far out, and the centre too.", "The shares of the highest filled and the lowest empty state are means over any states that are degenerate with them. Those within 0.3 eV can differ, since a flatter band nearby can outweigh that state.", "The rest of the states lies in shells that aren't named, such as most elements' outer s, or in no orbital, as between the atoms. Most metals' empty p shells aren't projected on, so their neighbours' counts and shares take in part of that weight.", "The d shell of Yb is wide enough to take in part of the neighbours' states, so its weight in the filled states can be too high.", "These states are calculated without spin–orbit coupling, which would split Yb 4f.", "The remaining notes are on the crystal's structure and ground state.", "r²SCAN binds trivalent Yb too weakly, by about 0.6 eV for each Yb atom beyond its usual error, and divalent YbCl₂ by 0.4, in our tests against measurement. It also puts Yb's filled 4f levels too high, which narrows the gap of a compound of divalent Yb or closes it.", "Beside the open 4f shell of trivalent Ce, Eu or Yb, the gap in r²SCAN usually opens at the 4f levels, and was 4 to 8 times too narrow in our tests on five oxides.", "With spin–orbit coupling a gap in r²SCAN is usually too narrow, so it needn't be nearer the real one than the gap without.", "r²SCAN can choose the wrong magnetic order, or give one to a crystal that really has none."], "caution": "The crystal's structure or ground state is in some doubt; see the notes after the results.", "structure": {"cell": {"a": 11.28, "b": 6.374, "c": 5.22}, "sites": [["Na", "4a", 0, 0, 0], ["Yb", "4c", 0.2233, 0.25, 0.4984], ["Ge", "4c", 0.4031, 0.25, 0.054], ["O", "4c", 0.0477, 0.25, 0.327], ["O", "4c", 0.3903, 0.25, 0.7242], ["O", "8d", 0.1736, 0.5404, 0.7095]], "relaxed_in": "r²SCAN", "starting_structure": "a calculated one from the Materials Project"}, "values": {"filled_shells": {"Yb 5d": {"electrons_per_atom": 1.1, "centre_eV": -2.94, "lower_mark_eV": -5.1, "upper_mark_eV": -1.4}, "Yb 4f": {"electrons_per_atom": 13.0, "centre_eV": -1.34, "lower_mark_eV": -2.5, "upper_mark_eV": -0.3}, "Ge 4s": {"electrons_per_atom": 0.5, "centre_eV": -6.76, "lower_mark_eV": -6.9, "upper_mark_eV": -6.1}, "Ge 4p": {"electrons_per_atom": 1.0, "centre_eV": -3.98, "lower_mark_eV": -4.5, "upper_mark_eV": -2.7}, "O 2p": {"electrons_per_atom": 5.0, "centre_eV": -2.3, "lower_mark_eV": -4.8, "upper_mark_eV": -0.9}}, "shares_within_0.3_eV_of_the_valence_band_top_percent": {"Yb 4f": 82, "O 2p": 16, "the rest": 1}, "shares_within_0.3_eV_of_the_conduction_band_bottom_percent": {"Yb 4f": 93, "O 2p": 6, "the rest": 1}, "shares_of_the_highest_filled_state_percent": {"Yb 4f": 60, "O 2p": 39, "the rest": 1}, "shares_of_the_lowest_empty_state_percent": {"Yb 4f": 96, "O 2p": 3, "the rest": 1}, "other_spins_edge_below_the_valence_band_top_eV": 0.4, "other_spins_edge_above_the_conduction_band_bottom_eV": 2.93, "top_and_bottom_have_opposite_spins": false}, "ground_state": {"method": "r²SCAN", "program": "our DFT code", "energy_above_hull_meV_per_atom": 0, "magnetic_order": "ferromagnetic", "kind_of_order_is_decided_in_this_method": false}, "notes_on_the_results": {"notes": ["The remaining notes are on the crystal's structure and ground state.", "The magnetic order is undecided, since the lowest states are too close to rank with confidence.", "The ground state's band edges weren't searched for again with spin–orbit coupling, so its gap with that may be too wide."]}, "run_times": {"this_property": ["Our DFT code, r²SCAN single point with density of states (28 atoms, 90 k-points, 495-point k-mesh for the density of states, spin-polarised): 2.5 min on 16 vCPUs (AMD EPYC)."]}}